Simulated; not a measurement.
{"formula": "AgAuTeSe3", "space_group": "P2_1/m", "property": "point defect", "of": {"defect": "P on Se's site", "site": ["Se", "2e", 0.3977, 0.25, 0.35]}, "method": {"name": "HSE06 supercell at one k-point, with the atoms held where r²SCAN+rVV10 left them after a search in PBEsol, and corrected for its size", "program": "VASP 6.6.1, with our DFT code for the band gap and the permittivities, our DFT code for the step to the valence-band top, and pydefect 0.10.1 for the correction", "known_error": "Only two deep acceptors' levels were checked, which were 0.06 and 0.13 eV deeper than measured; those tests had no host whose gap r²SCAN closes. Any check of this hybrid's levels against measurement, here or in the notes, used r²SCAN's step from the supercell's highest filled level to the valence-band top. None was repeated with the hybrid's own step, which is used here. That step is calculated in our DFT code, and is taken to be the same in VASP. At its one k-point the perfect supercell has relaxed to a structure that differs by 0.07 Å (root mean square) from the crystal's own cell. The band edges are that cell's, and the supercell's may differ, so the levels' places in the gap are less sure."}, "notes": ["Only the nearest neighbours are listed, so longer bonds may be left out.", "The remaining notes are on the crystal's structure and ground state.", "r²SCAN+rVV10 puts Cu's and Ag's filled d levels too high, so such a compound's gap is typically 0.6 to 1.1 eV too narrow, and can close."], "caution": "Some of these results are doubtful; see the notes after them.", "values": {"host_band_gap_eV": 0.22, "stable_charges": [0, -1], "transition_levels": [{"charges": "0/-1", "above_valence_band_eV": null, "below_conduction_band_eV": null}]}, "structure": {"cell": {"a": 4.437, "b": 7.856, "c": 8.646, "beta": 96.69}, "sites": [["Ag", "2e", 0.4893, 0.25, 0.6482], ["Au", "2a", 0, 0, 0], ["Te", "2e", 0.3828, 0.25, 0.9502], ["Se", "2e", 0.3977, 0.25, 0.35], ["Se", "4f", 0.0628, 0.0102, 0.2923]], "relaxed_in": "r²SCAN+rVV10", "starting_structure": "a calculated one, made by putting other elements into a structure from the Materials Project or the Crystallography Open Database and relaxing it with the learned potential PET-OMat"}, "ground_state": {"method": "r²SCAN+rVV10", "program": "our DFT code", "energy_above_hull_meV_per_atom": 36, "magnetic_order": "none"}, "notes_on_the_results": {"notes": ["Charges from +1 to −3 were calculated, in a supercell of 48 atoms whose images lie 11.6 Å apart. There, at one mean-value k-point, away from Γ, VASP relaxed 17 defect structures with PBEsol, and then, with r²SCAN+rVV10, the best at each charge that the defect held. A relaxation stops, often at its first step in the second functional, once it is predicted to gain under 4 meV more in the first or 8 meV in the second, and that gain is counted. One that runs out of steps may have up to 50 meV left. The size correction (after Kumagai and Oba) uses a static permittivity of 11 to 28 by axis, from our DFT code's perturbation theory with r²SCAN. That functional gives this crystal next to no gap, so the permittivity is a rough one, from a coarse k-mesh that avoids the points of high symmetry, and with the response to a field in HSE06. Of two sites it is on the one that is lowest at a charge of −1, by 0.19 eV in PBEsol. Its other charges were started only there, and on another site its levels may differ.", "VASP then ran HSE06 on three of the defect's structures and on the perfect cell, with the atoms held. Those are the states that were stable in r²SCAN or might become so, and the hybrid hasn't tested any other charge. The valence-band top is the perfect cell's highest level, moved by HSE06's own step from its k-point to the true top, and the gap of 0.2 eV is HSE06's by our DFT code. Spin–orbit coupling is left out, and may narrow that gap by up to a few tenths of an eV. The step from the perfect cell's highest filled level to the valence-band top is 0.58 eV, by two HSE06 runs in our DFT code on r²SCAN+rVV10's structures: the perfect supercell at its one k-point, and the crystal's own cell on a k-mesh. Having only one k-point shifts that level, usually downwards through the exact exchange, and counting the step from it cancels that error.", "A carrier that is widely spread in r²SCAN isn't shown to be localised in the hybrid. In so small a cell its exchange with itself and the size correction then make its level too deep, so that isn't settled. In our tests such acceptors came out 0.15 to 0.35 eV deeper than measured.", "As the Fermi level rises through the gap, the defect's charge goes from 0 to −1. (0/−1) isn't settled, and came out 0.11 eV above the valence-band top and 0.11 eV below the conduction-band bottom. No positive state was found to be stable in the gap (though the crossing (+1/0) lies only 0.36 eV inside the valence band).", "Counting from the valence-band top, the study from r²SCAN+rVV10's energies, in the same gap, has (0/−1) shallow, about 0.017 eV from the valence-band top by a hydrogen-like model.", "At a charge of −1, it has 2 Se at 2.28 Å and 1 Ag at 2.45 Å, where Se had 2 Se at 2.42 Å and 1 Ag at 2.56 Å. At a charge of 0, with one unpaired electron and 38% of the atoms' spin on one P, it has 2 Se at 2.27 Å and 1 Ag at 2.45 Å, where Se had 2 Se at 2.42 Å and 1 Ag at 2.56 Å."]}, "run_times": {"this_property": ["Our DFT code, r²SCAN single point, 2 runs (12 atoms): 9 s (45 k-points) and 44 s (300 k-points) on 4 vCPUs (Intel Xeon 6975P-C).", "Our DFT code, r²SCAN single point with band energies, 3 runs (12 atoms): from 22 s (160 k-points, bands at 10 k-points) to 40 s (160 k-points, bands at 248 k-points) on 4 vCPUs, summing to 85 s.", "Our DFT code, HSE06 single point with band energies (12 atoms, 54 k-points, bands at 7 k-points): 5.2 min on 16 vCPUs (Intel Xeon Platinum 8488C).", "Our DFT code, HSE06 single point (12 atoms, 54 k-points): 3.8 min on 16 vCPUs (AMD EPYC).", "Our DFT code, r²SCAN DFPT permittivity and Born charges with their ground state, stopped by an error (12 atoms, 45 k-points): 6.9 min on 16 vCPUs (Intel Xeon).", "Our DFT code, HSE06 DFPT permittivity and Born charges with their ground state (12 atoms, 45 k-points): 31 min on 32 vCPUs (AMD EPYC).", "Our DFT code, r²SCAN DFPT Γ-point phonons with their ground state (12 atoms, 45 k-points): 69 min on 4 vCPUs (Intel Xeon 6975P-C).", "pydefect, finite-size charge corrections, 18 runs: 2 to 3 s each on 4 vCPUs, summing to 38 s.", "Our DFT code, HSE06 single point of the perfect supercell for the step to the valence-band top (48 atoms, 1 k-point): 36 s on 16 vCPUs (Intel Xeon).", "Our DFT code, HSE06 single point with band edges for the step to the valence-band top (12 atoms, 72 k-points): 46 s on 16 vCPUs (Intel Xeon).", "Its runs, timed or not, include those on the perfect crystal, and the semilocal search for the defect's structures."]}}